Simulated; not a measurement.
{"formula": "LiMgInMo3O12", "space_group": "P-1", "property": "orbital make-up of the electronic states", "method": {"name": "r²SCAN, with Löwdin's projections of the states", "program": "our DFT code", "known_error": "In our tests on 61 crystals, our DFT code and VASP agreed within 0.05 eV on a centre and 1 point on a share nine times in ten, but another choice of orbitals often changes a share by 10 to 60% of itself, and typically moves a centre by 0.1 eV, or by 0.3 for an early metal's d and 0.7 for a metal's p."}, "notes": ["Our DFT code projects the states on free atoms' orbitals, made orthogonal by Löwdin's method, and our own script averages over energy, so counts and shares are approximate.", "A shell's centre is the mean energy of the middle 80% of its filled states, over all its element's atoms, and its marks are the means around their 10% and 90% points. Its count includes its share of the bonds, so a formally empty shell has one too.", "What a shell has below the lowest energy that is counted, as in the 2s bands of N, O and F, is left out, so its count can be short.", "Energies are from the valence-band top, and states are counted down to −12 eV, or −17 for In 5s. A shell may have gaps between its marks, so its centre is a mean and needn't be a level. Weight in a distant band can pull a mark far out, and the centre too.", "The shares of the highest filled and the lowest empty state are means over any states that are degenerate with them. Those within 0.3 eV can differ, since a flatter band nearby can outweigh that state.", "The rest of the states lies in shells that aren't named, such as most elements' outer s, or in no orbital, as between the atoms. Most metals' empty p shells aren't projected on, so their neighbours' counts and shares take in part of that weight.", "These states are calculated without spin–orbit coupling, which would split In 5p.", "The remaining notes are on the crystal's structure and ground state.", "In a wide-gap oxide of Ti, V, Nb, Ta, Mo or W, the gap in r²SCAN is typically 0 to 15% below the measured edge of absorption, by our tests."], "values": {"filled_shells": {"In 5s": {"electrons_per_atom": 0.5, "centre_eV": -5.57, "lower_mark_eV": -5.9, "upper_mark_eV": -3.0}, "In 5p": {"electrons_per_atom": 0.7, "centre_eV": -3.93, "lower_mark_eV": -4.9, "upper_mark_eV": -1.5}, "Mo 4d": {"electrons_per_atom": 3.4, "centre_eV": -3.68, "lower_mark_eV": -4.8, "upper_mark_eV": -2.6}, "O 2p": {"electrons_per_atom": 4.8, "centre_eV": -2.02, "lower_mark_eV": -4.3, "upper_mark_eV": -0.4}}, "shares_within_0.3_eV_of_the_valence_band_top_percent": {"O 2p": 98, "the rest": 1}, "shares_within_0.3_eV_of_the_conduction_band_bottom_percent": {"Mo 4d": 54, "O 2p": 31, "In 5s": 7, "In 5p": 2, "the rest": 7}, "shares_of_the_highest_filled_state_percent": {"O 2p": 98, "the rest": 1}, "shares_of_the_lowest_empty_state_percent": {"Mo 4d": 52, "O 2p": 28, "In 5s": 10, "In 5p": 2, "the rest": 8}}, "structure": {"cell": {"a": 6.988, "b": 8.45, "c": 9.759, "alpha": 96.18, "beta": 106.52, "gamma": 101.67}, "sites": [["Li", "2i", 0.0411, 0.1075, 0.3004], ["Mg", "2i", 0.4609, 0.3058, 0.5061], ["In", "2i", 0.2459, 0.6979, 0.9045], ["Mo", "2i", 0.017, 0.2995, 0.617], ["Mo", "2i", 0.3018, 0.3973, 0.1659], ["Mo", "2i", 0.4943, 0.0072, 0.2486], ["O", "2i", 0.002, 0.1244, 0.695], ["O", "2i", 0.0582, 0.2667, 0.1469], ["O", "2i", 0.1492, 0.2804, 0.4863], ["O", "2i", 0.1506, 0.4762, 0.7565], ["O", "2i", 0.2353, 0.6873, 0.4689], ["O", "2i", 0.2492, 0.5629, 0.0814], ["O", "2i", 0.267, 0.8755, 0.7614], ["O", "2i", 0.3393, 0.9051, 0.074], ["O", "2i", 0.3623, 0.1406, 0.3163], ["O", "2i", 0.4397, 0.2971, 0.0734], ["O", "2i", 0.4448, 0.4752, 0.351], ["O", "2i", 0.4568, 0.136, 0.6398]], "relaxed_in": "r²SCAN", "starting_structure": "a calculated one from the Materials Project"}, "ground_state": {"method": "r²SCAN", "program": "our DFT code", "energy_above_hull_meV_per_atom": 0, "magnetic_order": "none"}, "run_times": {"this_property": ["Our DFT code, r²SCAN single point with density of states (36 atoms, 36 k-points, 378-point k-mesh for the density of states): 2.1 min on 16 vCPUs (AMD EPYC)."]}}